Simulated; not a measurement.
{"formula": "LiUBr5", "space_group": "C2/c", "property": "refractive index and optical absorption", "method": {"name": "r²SCAN+U by independent particles, moved to HSE06's gap, without excitons, local fields, phonons or spin–orbit coupling", "program": "dft", "known_error": "We have no test on magnets, and in our tests on 54 other crystals with direct gaps over 1.2 eV, it missed the refractive index measured below the gap by 3% on average."}, "notes": ["In a magnet one shift for all transitions is crude, and those within an ion's own shell, which colour many such crystals, are missing. With uranium, spin–orbit coupling could lower the edge by anything from almost nothing to about 1.2 eV, and no value from this spectrum is corrected for that. If p, d or f levels of uranium form a band edge, spin–orbit coupling mixes them, which can brighten a weak or forbidden transition, though not one that parity forbids, and can shrink the spread between polarisations. r²SCAN+U misplaces the f levels of uranium, so the transitions from or to them are unreliable.", "Spin–orbit coupling, which is left out, splits a partly filled f shell, and may change the gap and this spectrum markedly.", "The onsets share the error of HSE06's gap. We have no test on such magnets, and in our tests on four magnetic dioxides of actinides HSE06 missed the measured gap by 0.3 eV on average.", "The remaining notes are on the crystal's structure and ground state.", "The ground state's moments on uranium are the spins alone, without the orbital moments that spin–orbit coupling brings. The real moments on uranium, and their order, may be quite different, or they may vanish.", "In our tests on UO₂, CeO₂ and CeF₃, the gap in r²SCAN+U was about 1 to 3 eV too narrow (against the measured gaps in Chen and Kaltsoyannis, J. Phys. Chem. C 126, 11426, 2022; Lukens et al., Chemical Science, 2023; and Itoh et al., Journal of Luminescence, 2009).", "With spin–orbit coupling a gap in r²SCAN+U is usually too narrow, so it needn't be nearer the real one than the gap without.", "r²SCAN+U can choose the wrong magnetic order, or give one to a crystal that really has none."], "caution": "The crystal's structure or ground state is in some doubt; see the notes after the results.", "structure": {"cell": {"a": 10.873, "b": 10.058, "c": 10.671, "beta": 117.99}, "sites": [["Li", "4e", 0, 0.1345, 0.25], ["U", "4c", 0.25, 0.25, 0], ["Br", "4e", 0, 0.6714, 0.25], ["Br", "8f", 0.1187, 0.3026, 0.1608], ["Br", "8f", 0.1687, 0.0125, 0.4713]], "relaxed_in": "r²SCAN+U (U = 1 eV on uranium)", "starting_structure": "a calculated one from the Alexandria database"}, "values": {"refractive_index_at_long_wavelengths": 1.78, "electronic_permittivity": 3.16, "refractive_index_at_589_nm": 1.82, "refractive_index_at_589_nm_by_polarisation": {"at 58° from a": 1.79, "along b": 1.83, "at 30° from c": 1.85}, "birefringence_at_long_wavelengths": 0.045, "birefringence_at_589_nm": 0.053, "abbe_number": 22, "onset_of_direct_absorption_at_1_per_μm_eV": 3.54, "onset_above_band_gap_eV": 0.48, "onset_of_direct_absorption_at_10_per_μm_eV": 4.16, "direct_absorption_at_589_nm_per_μm": 0, "efficiency_of_an_ideal_solar_cell_0.5_μm_thick_by_direct_absorption_percent": 1.5}, "ground_state": {"method": "r²SCAN+U", "program": "dft", "energy_above_hull_meV_per_atom": 42, "magnetic_order": "ferromagnetic", "kind_of_order_is_decided_in_this_method": false}, "notes_on_the_results": {"notes": ["Every transition is moved up by 1.41 eV, which makes the least direct gap 3.08 eV, as in HSE06. The band gap in HSE06 is 3.06 eV, and without phonons nothing is absorbed between the two.", "The transition across r²SCAN+U's least direct gap, at Γ, is forbidden or nearly so: its Kane energy 2|p|²/m is under 0.01 eV. The first transition at that point whose mean Kane energy is 1 eV or more lies 2.24 eV higher.", "Direct absorption that is under 1 per μm, but can still matter in a thick piece, begins at the least direct gap of 3.08 eV.", "Some polarisation reaches 1 per μm at 3.36 eV, and at 3.74 eV all of them do, a spread of 0.38 eV. The first polarisation lies at 5° from a and the last along b, 90° apart. In between, the strongest absorption falls back to 0.45 per μm, at 3.45 eV.", "Up to 10 eV, the mean ε₂, smoothed by 0.1 eV, has peaks of 0.92 at 4.2 eV, 2.0 at 5.9 eV and 3.8 at 7.3 eV.", "Sunlight (AM1.5G) offers 1.6 mA/cm² above the band gap of 3.06 eV, of which a film 500 nm thick on a mirror, with no reflection at its front, absorbs 0.6. With only the radiative loss of a perfect absorber with that gap, a film's efficiency would be 1.5%.", "The remaining notes are on the crystal's structure and ground state.", "The magnetic order is undecided, since the lowest states are too close to rank with confidence."]}, "run_times": {"this_property": ["HSE06 single point with band energies (14 atoms, 18 k-points, bands at 4 k-points, spin-polarised): 20 min on 16 vCPUs (Intel Xeon).", "HSE06 single point with band energies (14 atoms, 18 k-points, bands at 4 k-points, spin-polarised): 19 min on 32 vCPUs (Intel Xeon).", "PBEsol+U single point, 2 runs (14 atoms, 9 k-points, spin-polarised): 14 s to 1.7 min each on 4 vCPUs (Intel Xeon).", "PBEsol+U search for the lowest filling of the orbitals (14 atoms, 9 k-points, spin-polarised, light settings): 2.2 min on 4 vCPUs (Intel Xeon).", "r²SCAN+U single point with independent-particle optics, 2 runs (14 atoms, 96 k-points, spin-polarised): 2.9 min (1 k-point for the optics, 54 empty bands) and 13 min (111 empty bands, k·p interpolation between the k-points) on 16 vCPUs (Intel Xeon).", "Together these used 20 vCPU-hours."]}}